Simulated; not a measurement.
{"formula": "AgAuGa2O4", "space_group": "P-6m2", "property": "infrared spectrum", "method": {"name": "r²SCAN, from the harmonic vibrations at Γ and the Born charges", "program": "dft", "known_error": "In our tests of r²SCAN on 200 measured infrared and Raman lines of 41 crystals, half of the frequencies were within 1.6% and nine in ten within 7%, soft ones worst, but no intensity was compared with a measurement."}, "notes": ["By symmetry, the optical modes are 3A1′ + 3E″, seen in Raman spectra alone; 4A2″, seen in infrared spectra alone; and 4E′, seen in both Raman and infrared spectra.", "Only a few kinds of bond are examined in naming a mode's motion, so it may also stretch others.", "The lines are at their harmonic, transverse frequencies. Stability away from Γ wasn't calculated. Intensities are areas, averaged over directions and for a mole of the formula as it's written. A relative one has the largest as 100, and is null where symmetry forbids the line. Brackets give the direction of the field that is absorbed. Only the main shares of the kinetic energy are given.", "The remaining notes are on the crystal's structure and ground state.", "r²SCAN puts Cu's and Ag's filled d levels too high, so such a compound's gap is typically 0.8 to 1.5 eV too narrow, and can close."], "caution": "Some of these results are doubtful; see the notes after them.", "structure": {"cell": {"a": 2.993, "c": 12.372}, "sites": [["Ag", "1a", 0, 0, 0], ["Au", "1d", "1/3", "2/3", 0.5], ["Ga", "2i", "2/3", "1/3", 0.2507], ["O", "2g", 0, 0, 0.1699], ["O", "2h", "1/3", "2/3", 0.3308]], "relaxed_in": "r²SCAN", "starting_structure": "a calculated one from the Open Quantum Materials Database"}, "values": {"infrared_active_lines": 8, "strongest_line_cm-1": null}, "ground_state": {"method": "r²SCAN", "program": "dft", "energy_above_hull_meV_per_atom": 4, "magnetic_order": "none"}, "notes_on_the_results": {"notes": ["In r²SCAN the gap is only 0.08 eV, under our limit of 0.1 eV, below which the response to a field may not be converged. So the spectrum's numbers are only as calculated, and none but the number of lines counts as a value.", "The second strongest line, at 364 cm⁻¹, is 96% as strong as the strongest, so a small error could make them change places.", "The Born charges, as means over directions and each element's atoms, are 1.19 for Ag, 1.19 for Au, 3.30 for Ga and −2.25 for O. A line's dipole needn't follow from the mean Born charges, since their principal values run from 0.77 to 2.03 for Ag and from 0.72 to 2.13 for Au.", "Spin–orbit coupling closes the gap in r²SCAN, so these values, which leave it out, may be far off."]}, "run_times": {"this_property": ["r²SCAN DFPT Γ-point phonons, permittivity and Born charges with their ground state (8 atoms, 243 k-points, further k-points of its own for the field's response): 29 s on 16 vCPUs (AMD EPYC)."]}}